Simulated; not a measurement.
{"formula": "GeSb2Te4", "space_group": "R3m", "property": "point defect", "of": {"defect": "interstitial H"}, "method": {"name": "DD-RSH-CAM supercell at one k-point, with the atoms held where r²SCAN+rVV10 left them after a search in PBEsol, and corrected for its size", "program": "VASP 6.6.1, with our DFT code for the band gap and the permittivities, and pydefect 0.10.1 for the correction", "known_error": "Hydrogen's levels were 0.13 eV from measured ones on average in eight semiconductors."}, "notes": ["Those differ slightly, which adds to the error of any difference between the runs, and can by itself fail a check.", "Charges from +1 to −1 were calculated, in a supercell of 49 atoms whose images lie 11.2 Å apart. There, at one mean-value k-point, away from Γ, VASP relaxed eleven defect structures with PBEsol, and then, with r²SCAN+rVV10, the best at each charge that the defect held. A relaxation stops, often at its first step in the second functional, once it is predicted to gain under 4 meV more in the first or 8 meV in the second, and that gain is counted. One that runs out of steps may have up to 50 meV left. The size correction (after Kumagai and Oba) uses a static permittivity of 34 to 156 by axis, from our DFT code's perturbation theory with r²SCAN. That functional gives this crystal a direct gap of only 0.25 eV, so the permittivity is a rough one, from a coarse k-mesh that avoids the points of high symmetry.", "Only its likeliest places were calculated, so a lower one may have been missed. Only the nearest neighbours are listed, so longer bonds may be left out.", "A shallow level's depth isn't the hybrid's own, since the model takes its mass and permittivity from the study in r²SCAN.", "The remaining notes are on the crystal's structure and ground state.", "Without spin–orbit coupling, a narrow gap in r²SCAN+rVV10 of a compound of Sb, Te, Hg or Tl can be too wide as well as too narrow.", "With spin–orbit coupling a gap in r²SCAN+rVV10 is usually too narrow, so it needn't be nearer the real one than the gap without."], "caution": "The crystal's structure or ground state is in some doubt; see the notes after the results.", "structure": {"cell": {"a": 4.243, "c": 41.948}, "sites": [["Ge", "3a", 0, 0, 0], ["Sb", "3a", 0, 0, 0.1452], ["Sb", "3a", 0, 0, 0.5739], ["Te", "3a", 0, 0, 0.2821], ["Te", "3a", 0, 0, 0.4379], ["Te", "3a", 0, 0, 0.7], ["Te", "3a", 0, 0, 0.8603]], "relaxed_in": "r²SCAN+rVV10", "starting_structure": "a calculated one from the Materials Project"}, "values": {"host_band_gap_eV": 0.34, "stable_charges": [1, 0], "transition_levels": [{"charges": "+1/0", "above_valence_band_eV": 0.34, "below_conduction_band_eV": 0.0, "kind": "shallow donor"}]}, "ground_state": {"method": "r²SCAN+rVV10", "program": "our DFT code", "energy_above_hull_meV_per_atom": 15, "magnetic_order": "none"}, "notes_on_the_results": {"notes": ["VASP then ran DD-RSH-CAM on two of the defect's structures and on the perfect cell, with the atoms held. Those are the states that were stable in r²SCAN or might become so, and the hybrid hasn't tested any other charge. The valence-band top is the perfect cell's highest level, moved by r²SCAN's step from its k-point to the true top, and the gap of 0.3 eV is DD-RSH-CAM's by our DFT code. Spin–orbit coupling is left out, and may narrow that gap by up to a few tenths of an eV. DD-RSH-CAM's share of exact exchange falls from 100% at short range to 2% at long range, which is the inverse of the crystal's electronic permittivity, and is half way between at 0.4 Å.", "As the Fermi level rises through the gap, the defect's charge goes from +1 to 0. (+1/0) is shallow: no deeper state of its electron was found, and a hydrogen-like model with a calculated band mass of 0.61 free-electron masses binds it by under 0.01 eV. No negative state was found to be stable in the gap (though the crossing (+1/−1) lies only 0.03 eV inside the conduction band).", "Counting from the valence-band top, the study from r²SCAN+rVV10's energies, in HSE06's gap of 0.4 eV, has (+1/−1) at 0.33 eV. That puts (+1/−1) 0.07 eV below HSE06's conduction-band bottom.", "At a charge of +1, it has 1 Ge at 1.57 Å.", "The remaining notes are on the crystal's structure and ground state.", "Another structure of this formula, one from Alexandria in space group R-3m, lies 7 meV per atom below the crystal."]}, "run_times": {"this_property": ["Our DFT code, r²SCAN DFPT permittivity and Born charges with their ground state (7 atoms, 196 k-points, 1,323-point k-mesh for the density and further k-points of its own for the field's response): 4.5 min on 16 vCPUs (AMD EPYC).", "Our DFT code, RPA@r²SCAN dielectric matrix at one q-point with its ground state (7 atoms, 4 k-points, 909 empty bands, 150 eV screening cutoff): 15 s on 16 vCPUs (AMD EPYC).", "Our DFT code, DD-RSH-CAM single point (7 atoms, 100 k-points): 64 s on 16 vCPUs (AMD EPYC).", "Our DFT code, DD-RSH-CAM's screened stand-in single point with band energies, 6 runs (7 atoms, 100 k-points): from 1.8 min (bands at 3 k-points) to 7.4 min (bands at 19 k-points) on 16 vCPUs (AMD EPYC), summing to 21 min.", "Our DFT code, r²SCAN single point, 2 runs (7 atoms): 5 s (49 k-points) and 8 s (196 k-points) on 4 vCPUs (AMD EPYC 9R45).", "Our DFT code, r²SCAN single point with band energies, 4 runs (7 atoms): from 6 s (121 k-points, bands at 3 k-points) to 14 s (121 k-points, bands at 88 k-points) on 4 vCPUs, summing to 39 s.", "Our DFT code, HSE06 single point with band energies, 2 runs (7 atoms, 100 k-points, bands at 3 k-points): 74 to 80 s each on 16 vCPUs (AMD EPYC).", "Our DFT code, r²SCAN DFPT permittivity and Born charges with their ground state (7 atoms, 49 k-points): 4.8 min on 4 vCPUs (Intel Xeon 6975P-C).", "Our DFT code, r²SCAN DFPT Γ-point phonons with their ground state (7 atoms, 49 k-points): 14 min on 4 vCPUs (AMD EPYC 9R45).", "pydefect, finite-size charge corrections, 13 runs: 2 to 4 s each on 4 vCPUs, summing to 32 s.", "Its runs, timed or not, include those on the perfect crystal, and the semilocal search for the defect's structures."]}}